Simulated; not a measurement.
{"formula": "Si3P4", "space_group": "P-43m", "property": "self-trapping of a carrier as a small polaron", "of": {"carrier": "hole"}, "method": {"name": "r²SCAN supercell at one k-point, searched from several distortions in PBEsol, with the carrier's self-interaction avoided by taking its energy from an orbital of the distorted, neutral cell and its forces from a run with a twentieth of it", "program": "VASP 6.6.1, with our DFT code for the permittivities", "known_error": "In 34 cases in oxides and halides, of which only three were free holes, it agreed with measurement on whether a carrier traps itself."}, "notes": ["A starting distortion around a single atom was calculated for P, and for no other element."], "structure": {"cell": {"a": 5.083}, "sites": [["Si", "3c", 0, 0.5, 0.5], ["P", "4e", 0.2274, 0.2274, 0.2274]], "relaxed_in": "r²SCAN", "starting_structure": "a calculated one from the Alexandria database"}, "values": {"trapping_energy_eV": 0.0}, "ground_state": {"method": "r²SCAN", "program": "our DFT code", "energy_above_hull_meV_per_atom": 31, "magnetic_order": "none"}, "notes_on_the_results": {"notes": ["The supercell has 56 atoms, and its images lie 10.2 Å apart. In that cell, at one mean-value k-point, away from Γ, VASP relaxed one starting distortion with PBEsol, in which it never bound the hole, and then that one with r²SCAN. In r²SCAN, at that k-point, the undistorted cell's highest filled orbital is 87% on P and 13% on Si, counting only what lies within spheres about the atoms.", "No self-trapped hole was found. From the likeliest starting structure it spread too far to count as localised in both functionals, even when the forces that it exerts on the atoms were artificially increased. So the trapping energy is given as 0. A large polaron, wider than the cell, isn't ruled out.", "The remaining notes are on the crystal's structure and ground state.", "At its size, the gap in r²SCAN is typically 20 to 40% too narrow, by our tests, and can be under half the real one."]}, "run_times": {"this_property": ["Our DFT code, r²SCAN single point (7 atoms, 5×5×5 k-mesh): 3 s on 4 vCPUs (Intel Xeon 6975P-C).", "Our DFT code, r²SCAN DFPT Γ-point phonons, permittivity and Born charges with their ground state (7 atoms, 500 k-points, 14×14×14 k-mesh for the density and further k-points of its own for the field's response): 45 s on 16 vCPUs (AMD EPYC)."]}}